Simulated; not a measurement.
{"property": "capture of carriers at a defect's level", "host": "β-Ga₂O₃", "formula": "Ga2O3", "space_group": "C2/m", "defect": "S on a site of O next to Si on a site of Ga", "symbol": "S_O–Si_Ga", "level": "(+3/+2)", "lies_on": "site 1 of Ga's 2 kinds (4 O at a mean 1.84 Å in the crystal) and site 1 of O's 3 kinds (3 Ga at a mean 1.91 Å in the crystal)", "series": ["Capture at the levels of S_O–Si_Ga in β-Ga₂O₃", "Capture at the (+3/+2) level of S_O in β-Ga₂O₃, alone and with a neighbouring defect", "Capture at the (+3/+2) level of Si_Ga in β-Ga₂O₃, alone and with a neighbouring defect"], "method": "Every value is calculated by DFT, and not measured, in our plane-wave PAW DFT code. Each is under its method's name: the screened hybrid HSE06; DD-r²SCAN, which is r²SCAN with a share of 1/ε∞ = 0.265 of unscreened exact exchange; the middle-range hybrid HISS; or plain r²SCAN, whose gap is too narrow. The cell has 170 sites, on r²SCAN's lattice, with one mean-value k-point and smooth cutoffs centred on 510 eV (HSE06 and HISS) and 540 eV (DD-r²SCAN and r²SCAN). Each charge's start came from a search of many sites, shapes and spins in r²SCAN and HSE06, on an earlier build. HSE06 relaxed those starts. To find two states that a downhill path joins, one charge's structure is then given the other charge and relaxed. Each method relaxed both states at those spins, and followed each along the line through the minima, with closed shells kept unpolarised. Lower electronic states were searched for at both minima's structures, and not at the other points. The points take a looser SCF tolerance than the default, which moved a test's energy by under 0.2 meV. Where the carrier leaves its orbital on the defect, the difference of the two curves is extended as a straight line. Levels have Kumagai and Oba's correction (Phys. Rev. B 89, 195205), and count from that method's own band edges. The ions beyond the cell are added, as a second vibration that a point charge displaces, to the relaxation energies, Huang–Rhys factors, light, barriers and cross-sections. Cross-sections follow Alkauskas, Yan and Van de Walle (Phys. Rev. B 90, 075202), on each method's anharmonic curves. All take HSE06's electron–phonon coupling with the bands within 26 meV of the edge, uncorrected for the cell's charge, and a point charge's Sommerfeld factor at HSE06's harmonic mean mass. That analysis is by our own code. There is no spin–orbit coupling, dispersion term, vibrational entropy or narrowing of the gap by vibrations.", "lab_check": {"result": "This kind missed most of the marks that were set before it was compared with measurements. Only its levels passed. The figures are HSE06's, mostly for Si, Ge and GaN, and no gate oxide or silicon nitride was checked.", "levels": "Passed in HSE06 and DD-r²SCAN, and missed in the other two. 55 of 57 were found, and missed by 0.13 eV on average (10% of the gap), and by up to 0.67. DD-r²SCAN's missed by 0.13, HISS's by 0.18 and r²SCAN's by 0.28. Differences within a host missed by 0.14 eV, which is 90% of their mean size, though those over 0.2 eV had the right sign in 93% of pairs. The only three in oxides (Ga₂O₃ and ZnO) were all about 0.4 eV too shallow (34 to 71% of their depth). HSE06's gaps of GaN and AlN are 8% too narrow, and the other hybrids' 5 to 16% too wide. Oxides' gaps may be further off.", "relaxation_energies": "Missed. 20 were too large by 0.17 eV on average (53% of the measured mean), as an offset and not a factor, and the other hybrids' were larger still. In GaN about 0.07 eV of that comes from how the measured ones are defined. Changes within a host were good to 28%, and those over 0.1 eV had the right sign in 96% of pairs. Ten phonon energies were 37% too low, largely as they leave out the ions beyond the cell.", "light": "Missed. All 16 energies were too low, by 0.45 eV on average (17%; DD-r²SCAN's missed by 12% and HISS's by 11%) and by up to 1.3 in ZnO, though changes over 0.2 eV within a host all had the right sign. Ten widths in GaN were within 11% on average, but their order was unreliable.", "cross_sections": "Missed badly. 30 of 44 got a value. The 16 that release under three times their relaxation energy were off by a median factor of 10, and by up to 10⁵. The other 14 were off by a median factor of about 6,000, and by up to 10¹⁰ or more, nearly all too low, as were all 7 at attractive centres.", "barriers": "Missed. The cross-sections' own had a value for only 11, which missed by 0.02 eV on average, or as much as their size. Of the 16 classical barriers on the curves, 8 were under 0.1 eV, and the rest were 0.12 to 2.3 eV. So a high barrier or a small cross-section here doesn't show that the real capture is slow."}, "known_error": "A random sample, of 69 levels of 25 defects, was repeated in HSE06 in a cell about twice as large, at one k-point. In gaps over 2 eV the levels moved by 0.3% of the gap on average, the relaxation energies by 1.5% of their mean and the barriers by 5% of theirs. In narrower gaps those were 1.3%, 7% and 27%, the last mostly in a few cases. Cross-sections typically moved under twofold, but at worst by over 10⁵ (in Ge). By the later, fuller set of those repeats, about one in nine distances between the minima, and one in seven Huang–Rhys factors, moved by 10% or more. Searching 26 crossings in all coordinates changed their barriers by about 20% of their mean, and lowered 5 by over 0.1 eV. In a small cell, VASP's HSE06 repeated 172 sums of the two relaxation energies to 0.3% of their mean in the wider gaps, and to 0.5% in the narrower. In one more it ended in another electronic state, and was 55% higher. A barrier that rests on an extended curve is rough. Searching 61 defects again, with three times the random moves, found a lower state at 7 of their 183 stable charges (4%).", "definitions": "Q is the mass-weighted distance along the straight line from the higher charge's minimum (x = 0) to the lower's (x = 1). A charge's relaxation energy is its energy at the other's structure above its own minimum. Its phonon energy is from the cell's curvature along Q about that minimum, and its Huang–Rhys factor counts the phonons in its relaxation. A barrier on the curves is the least classical energy at which the two states meet, with the carrier at its band's edge. Tunnelling or a crossing off the line can make a real activation energy far lower, and a repulsive centre's field adds to it. Marcus's is (released − λ)²/4λ, for the mean relaxation energy λ, where the two are within twofold. A capture is inverted if it releases more than the final charge's relaxation energy. Light's energies are vertical ones, between the level and that band's edge. They're given where they lie in the gap and both charges keep the carrier on the defect, and don't show that it glows. A width is at half height, for a Gaussian. It takes one vibration along the line for all those in the cell, and so is narrower than they would give wherever soft and stiff ones both take part. A cross-section is for direct capture by many phonons alone, into one final structure, and is the coefficient over √(3kT/m), with the density-of-states mass. It leaves out capture through excited or hydrogen-like states, other vibrations, Auger capture and light, so a real one can be far larger. The carrier is taken to be in its band, though many oxides trap holes by themselves. A host's atom between the sites, with an empty site beside it, has sometimes just swung aside by about 1 Å, with its bonds whole. A small v is a vacancy.", "notes_with_values_in_HSE06_unless_they_name_another_method": ["In this host HSE06 traps a hole with no defect, about 0.24 eV from its band's edge. So a defect binds one only by as much as its level is deeper than that.", "Some of these results are doubtful; see the notes after them."], "band_gap_eV": {"HSE06": 4.21, "DD-r²SCAN": 5.54, "HISS": 5.39, "r²SCAN": 3.02}, "level_above_valence_band_eV": {"HSE06": 1.74, "DD-r²SCAN": 2.35, "HISS": 2.48, "r²SCAN": 0.59}, "distance_between_the_minima_u½Å": {"HSE06": 4.15, "DD-r²SCAN": 4.28, "HISS": 4.53, "r²SCAN": 4.48}, "longest_move_of_an_atom_Å": {"HSE06": 0.65, "DD-r²SCAN": 0.67, "HISS": 0.69, "r²SCAN": 0.69}, "part_of_each_relaxation_energy_from_ions_beyond_the_cell_eV": 0.3, "states": [{"charge": 3, "net_spin_μB": 0, "structure_in_HSE06": "One S lies 0.70 Å from a 3-fold site of O, with 1 O at 1.66 Å, 1 Si at 2.13 Å and 1 Ga at 2.42 Å. One Si lies 0.39 Å from a 4-fold site of Ga, with 3 O at 1.61 to 1.62 Å and 1 S at 2.13 Å. Those two atoms are 2.13 Å apart. Of the host's other atoms, these have drawn apart: Ga–O from 1.94 to 2.92 Å.", "relaxation_energy_eV": {"HSE06": 2.66, "DD-r²SCAN": 2.94, "HISS": 3.28, "r²SCAN": 1.73}, "phonon_energy_meV": {"HSE06": 63, "DD-r²SCAN": 64, "HISS": 65, "r²SCAN": 62}, "Huang_Rhys_factor": {"HSE06": 41.0, "DD-r²SCAN": 45.0, "HISS": 49.0, "r²SCAN": 27.0}}, {"charge": 2, "net_spin_μB": 1, "structure_in_HSE06": "One S lies 0.53 Å from a 3-fold site of O, with 1 Si at 2.10 Å, 3 Ga at 2.37 to 2.96 Å and 8 O at 2.46 to 2.97 Å. One Si lies 0.35 Å from a 4-fold site of Ga, with 3 O at 1.62 Å and 1 S at 2.10 Å. Those two atoms are 2.10 Å apart. Only an atom's twelve nearest neighbours are counted, and others may be as near as the last.", "relaxation_is_a_rough_one_from_an_extended_curve_in": "HSE06, DD-r²SCAN, HISS and r²SCAN", "relaxation_energy_eV": {"HSE06": 2.47, "DD-r²SCAN": 2.7, "HISS": 2.75, "r²SCAN": 2.46}, "phonon_energy_meV": {"HSE06": 33, "DD-r²SCAN": 32, "HISS": 32, "r²SCAN": 30}, "Huang_Rhys_factor": {"HSE06": 70.0, "DD-r²SCAN": 78.0, "HISS": 81.0, "r²SCAN": 76.0}}], "electron_capture": {"reaction": "S_O–Si_Ga(+3) + e⁻ → S_O–Si_Ga(+2)", "centre": "attractive", "energy_released_eV": {"HSE06": 2.47, "DD-r²SCAN": 3.19, "HISS": 2.91, "r²SCAN": 2.44}, "barrier_rests_on_an_extended_curve_in": "HSE06, DD-r²SCAN, HISS and r²SCAN", "barrier_on_the_curves_eV": {"HSE06": 0.0, "DD-r²SCAN": 0.04, "HISS": 0.0, "r²SCAN": 0.0}, "Marcus's_barrier_eV": {"HSE06": 0.0, "DD-r²SCAN": 0.01, "HISS": 0.0, "r²SCAN": 0.01}, "direct_multiphonon_cross_section_at_300_K_cm²": {"HSE06": 1.1e-14, "DD-r²SCAN": 3.8e-15, "HISS": 1.1e-14, "r²SCAN": 1.3e-14}, "its_range_among_the_hybrids_in_decades": 0.5, "in_HSE06": {"coupling_eV_per_u½Å": 0.0053, "coupling_taken_at": "S_O–Si_Ga(+2)", "Sommerfeld_factor_at_300_K": 23.0, "coefficient_at_300_K_cm³_per_s": 2.4e-07, "cross_section_cm²": {"150 K": 2.3e-14, "450 K": 6.5e-15}, "its_activation_energy_near_300_K_eV": -0.03}}, "hole_capture": {"reaction": "S_O–Si_Ga(+2) + h⁺ → S_O–Si_Ga(+3)", "centre": "repulsive", "energy_released_eV": {"HSE06": 1.74, "DD-r²SCAN": 2.35, "HISS": 2.48, "r²SCAN": 0.59}, "barrier_on_the_curves_eV": {"DD-r²SCAN": 0.06, "HISS": 0.09}, "Marcus's_barrier_eV": {"HSE06": 0.07, "DD-r²SCAN": 0.02, "HISS": 0.02, "r²SCAN": 0.27}, "no_cross_section": "No usable electron–phonon coupling was obtained."}, "agreement_between_methods": {"the_level_lies": {"in the gap's lower half": "HSE06, DD-r²SCAN, HISS and r²SCAN"}, "the_lower_barrier_on_the_curves_is": {"the electron's": "HSE06, HISS and r²SCAN", "neither, within 0.05 eV or both too high": "DD-r²SCAN"}, "the_electron's_capture_is": {"inverted": "HSE06, DD-r²SCAN and HISS", "not inverted": "r²SCAN"}, "the_hole's_capture_is": {"not inverted": "HSE06, DD-r²SCAN, HISS and r²SCAN"}, "range_of_λ_among_the_hybrids_as_percent_of_its_mean": 16}, "atoms_in_HSE06": {"orbital_that_takes_the_carrier": "By Löwdin's projections at x = 0.5 and one k-point, which can make like atoms differ, it has 45% on S1 (mostly p) and 30% on O4 (mostly p), and 2% on the half of the atoms that is furthest from the defect.", "bonds_and_near_distances_that_change_most_Å_from_+3_to_+2": ["Ga5–O4 2.920 → 2.112", "O4–S1 1.656 → 2.463", "Ga2–S1 2.739 → 2.530", "O4–Ga4 2.203 → 1.995", "Ga5–O5 1.906 → 2.030", "Ga3–O4 1.972 → 1.889"], "columns": "atom | place at x = 0, in Å from the defect's middle | move to x = 1, in Å | moments at x = 0 and 1, in μB | Bader charges likewise", "nearest_atoms": ["S1 | 0.55 -0.09 0.91 | -0.12 0.12 0.08 | 0.00 0.46 | -0.16 -0.88", "Si1 | -0.55 0.09 -0.91 | 0.00 0.02 0.04 | 0.00 0.02 | 3.21 3.21", "O1 | -1.37 1.47 -0.81 | -0.02 0.02 -0.04 | 0.00 0.01 | -1.52 -1.52", "O2 | -1.42 -1.28 -0.91 | 0.00 0.02 0.01 | 0.00 0.00 | -1.52 -1.52", "O3 | 0.73 0.13 -1.90 | -0.02 0.01 0.01 | 0.00 0.00 | -1.54 -1.55", "O4 | 1.92 -0.88 0.42 | 0.40 -0.39 -0.34 | 0.00 0.31 | -1.24 -1.16", "Ga1 | -0.44 -1.53 2.57 | 0.01 0.01 -0.02 | 0.00 0.01 | 1.99 1.98", "Ga2 | -0.40 1.82 2.63 | -0.01 -0.02 -0.04 | 0.00 0.04 | 2.00 1.99", "Ga3 | 2.92 -1.33 2.06 | -0.03 -0.04 -0.18 | 0.00 0.01 | 1.98 1.98", "Ga4 | 2.81 0.28 -1.23 | 0.01 -0.09 0.05 | 0.00 0.00 | 2.05 2.05", "Ga5 | 2.77 -3.05 -1.34 | -0.06 0.14 0.16 | 0.00 0.01 | 2.02 2.04", "O5 | 2.90 -4.46 -2.62 | -0.01 0.05 0.07 | 0.00 0.00 | -1.34 -1.34"]}, "curves_in_HSE06": {"columns": "x | Q in u½Å | the cell's energy in eV above its own minimum, of S_O–Si_Ga(+3) | of S_O–Si_Ga(+2). Brackets mark a point that the curve leaves out, as one charge's electrons are changing their state there or before it, and a dash one that wasn't obtained.", "points": ["-0.43 | -1.78 | 2.664 | –", "-0.34 | -1.41 | 1.453 | –", "-0.24 | -1.01 | 0.638 | (2.882)", "-0.16 | -0.66 | 0.239 | (2.461)", "0.00 | 0.00 | 0.000 | (2.012)", "0.17 | 0.69 | 0.172 | 1.457", "0.33 | 1.38 | 0.564 | 0.919", "0.50 | 2.08 | 1.051 | 0.504", "0.67 | 2.77 | 1.551 | 0.220", "0.83 | 3.46 | 2.004 | 0.056", "1.00 | 4.15 | 2.368 | 0.000", "1.27 | 5.26 | (2.813) | 0.179", "1.47 | 6.11 | (3.317) | 0.688", "1.62 | 6.75 | – | 1.493", "1.76 | 7.29 | – | 2.706"]}, "host_crystal": {"primitive_cell_Å": ["0.0000 3.0398 0.0000", "-1.3888 0.0000 5.6410", "6.1283 -1.5199 0.0022"], "supercell_matrix": [[-2, -2, -1], [-4, 1, 0], [1, -1, -2]], "nearest_image_Å": 12.6, "means_over_directions_in_r²SCAN": {"optical_permittivity": 3.78, "static_permittivity": 11.0, "mean_longitudinal_optical_phonon_meV": 80}, "masses_of_one_band_and_valley_in_HSE06": {"electron": {"density_of_states": 0.27, "harmonic_mean": 0.27}, "hole": {"density_of_states": 3.7, "harmonic_mean": 3.6}}}, "notes_on_the_results": {"notes_with_values_in_HSE06_unless_they_name_another_method": ["The search for starts, in HSE06 or r²SCAN, met a state well under its own lowest S_O–Si_Ga(+3), at this charge or another, in which the host had rearranged further or another defect had formed. That state wasn't taken as a start.", "At the other charge's structure S_O–Si_Ga(+3) has a lower electronic state than the one whose values are given: by 0.22 eV in HSE06 (net spin 2 μB), 0.30 eV in DD-r²SCAN (net spin 0 μB), 0.40 eV in HISS (net spin 2 μB) and 0.16 eV in r²SCAN (net spin 2 μB).", "S_O–Si_Ga(+2) is never the lowest charge (a negative U), by at least 0.54 eV: +3 and +1 are equal at 1.20 eV from the valence band's edge.", "In the search for starts this pair at +3 and +2 lay above its separated parts at every Fermi level, so there it isn't bound, and would last only while they can't move.", "In HSE06, DD-r²SCAN, HISS and r²SCAN an atom moves by over 0.6 Å, so one straight vibration describes the change only roughly.", "In r²SCAN the relaxation energy of S_O–Si_Ga(+3) is from a calculated point that the curves leave out, where the carrier has partly spread. The extended curve passes above it, at 2.19 eV, since the spreading lowers that point and the extension can overshoot."]}, "run_times": ["HSE06 relaxation and search for lower electronic states in our DFT code, 3 runs (170 atoms): 30 to 43 s each on one H100.", "HSE06 in our DFT code: both charges' relaxations, the points of both curves, and the searches for lower electronic states (170 atoms): 260 s on one H100.", "HSE06 relaxation of the perfect supercell, and band edges in the primitive cell, in our DFT code (170 atoms): 19 s on one H200.", "HSE06 electron–phonon couplings with the band edges in our DFT code (170 atoms): 170 s on one H100.", "DD-r²SCAN in our DFT code: both charges' relaxations, the points of both curves, and the searches for lower electronic states (170 atoms): 282 s on one H100.", "DD-r²SCAN relaxation of the perfect supercell, and band edges in the primitive cell, in our DFT code (170 atoms): 17 s on one H200.", "HISS in our DFT code: both charges' relaxations, the points of both curves, and the searches for lower electronic states (170 atoms): 341 s on one H100.", "HISS relaxation of the perfect supercell, and band edges in the primitive cell, in our DFT code (170 atoms): 51 s on one H200.", "r²SCAN in our DFT code: both charges' relaxations, the points of both curves, and the searches for lower electronic states (170 atoms): 1,468 s on 32 vCPUs (AMD EPYC 9755).", "r²SCAN relaxation of the perfect supercell, and band edges in the primitive cell, in our DFT code (170 atoms): 20 s on 32 vCPUs (AMD EPYC)."]}